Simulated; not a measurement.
{"title": "Diffusion of Bi through V₂N, by V vacancies", "series": ["Bi in conducting nitrides, on a metal's site", "Guests in V₂N, on the V site"], "method": "Plane-wave PAW DFT in our DFT code, in a neutral periodic cell of the ideal crystal, of fixed size, at 0 K, with no zero-point energy or spin–orbit coupling. The learned potentials PET-MAD-S 1.6 and PET-OMat-S 1.0 proposed starting structures, and give none of the values. r²SCAN relaxed them with quicker settings: a 2×2×2 k-mesh, a smearing of 0.2 eV, coarser grids, larger cores for a host's late metals, and plane waves that fade out around 390 eV. r²SCAN's energies are single points at those structures, on a 6×6×6 mesh (interpolated from a coarser one) with that cutoff at 510 eV and a search for lower electronic and magnetic states, and are extrapolated from a smearing of 0.1 eV to none. PBEsol, RPBE and optB86b-vdW gave single points on the coarse mesh, with spin only where r²SCAN has moments and with those structures stretched to each one's own lattice, and take r²SCAN's correction for the mesh.", "search": "As the barrier was high, each potential led a search of its own. In the one that is kept, the potential found 59 forms and tried 230 paths between them. Over both, r²SCAN made 62 relaxations, screened the saddles that could matter by single points, and made 84 climbing-image elastic bands, from bent starts. No saddle's vibrations were calculated. The search allows one vacancy, within 5.0 Å of the guest, and at most one host atom on a wrong site, so it leaves out clusters of vacancies. This is diffusion through the perfect lattice, while in a real film grain boundaries are often much faster.", "definitions": "The migration barrier is the highest saddle of the lowest path found on which the guest can travel without end, over the defect's lowest form. The pair has to travel as a whole, so the vacancy must also get round the guest, or leave it and come back. A binding energy is positive where the two attract. The activation energies are the highest saddle over the lone guest on its site, with and without the cost of making the vacancy, and hold at low temperature while few guests are paired. But where a vacancy costs less than the binding energy, most guests on these sites are paired in equilibrium, so the one with equilibrium vacancies counts from the pair, and equals the migration barrier. Clusters aren't allowed for. A guest that prefers another sort of site has to pay that difference too. A removed host atom goes to a reservoir at either of two limits. Each is where the host meets that pure element (body-centred cubic V; N₂ gas) or, if that comes first, where the other element's vacancies cost nothing. Each method has its own limits, which are named as in r²SCAN. These are outer bounds, which ignore antisites, the host's other compounds and any that the guest would form. A relaxation volume is by how much the defect would swell the crystal at a fixed shape (which the bulk modulus also assumes), and directions are on the conventional cell's three axes.", "known_errors": "Against measurements, the main method's activation energies with equilibrium vacancies, taken at a pure element's chemical potential or midway between the two and not at these records' narrower limits, were 51% off on average (2.25 eV, and at worst 101% too high, for Mo in MoSi₂) for 10 cases in TiC, ZrC, NbC, NiAl, MoSi₂, TiSi₂, CoSi₂ and TiN, and 9 were too high. That misses our mark for the values. The other functionals erred alike. The cell's size and the search's limits explain a part. The rest, which wasn't tested, is probably that real samples are off stoichiometry, and diffuse by clusters of defects or along boundaries. So diffusion in a real film may be many decades faster. The barrier wasn't checked apart from the other terms. In tests, a final mesh 1.6 times as dense moved 9 barriers by 0.01 eV on average (0.4% of their size, and 0.03 eV at most), and 21 vacancies' formation energies by 0.03 eV on average (1.4% of their size, and 0.13 eV at most). Cells of twice the size moved 14 barriers by 0.09 eV on average (3.0% of their size, and 0.39 eV at most), and 12 vacancies' formation energies by 0.07 eV on average (2.3% of their size, and 0.29 eV at most). VASP in our DFT code's place moved 7 barriers by 0.01 eV on average (0.3% of their size, and 0.02 eV at most), and 4 vacancies' formation energies by 0.01 eV on average (0.3% of their size, and 0.02 eV at most). The search can miss a lower path or form. Of 53 routes that a test searched again, twice as hard and with other potentials, 4 ended with a saddle or a resting form over 0.1 eV lower, and 2 with one that much higher, by up to 23% of the barrier. Binding energies are less sure in proportion. The denser mesh moved 7 of them by 0.03 eV on average (9% of their size, and 0.06 eV at most), and the larger cells moved 10 by 0.04 eV (10%, and 0.14 eV at most).", "doubts": ["Some of these results are doubtful; see the notes after them."], "host": {"name": "V₂N", "structure": "ε-Fe₂N type, a hexagonal metal with half its octahedral holes filled", "space_group": "P-31m (162)", "r²SCAN lattice constants, Å": [4.876, 4.876, 4.515], "r²SCAN bulk modulus, GPa": 287, "supercell": "108 sites, at least 10.75 Å from their images", "formation energy, eV per atom": {"r²SCAN": -1.1, "PBEsol": -1.12, "RPBE": -0.85, "optB86b-vdW": -1.1}, "r²SCAN mean Bader charges, e": {"V": 0.89, "N": -1.79}, "r²SCAN chemical potentials, in eV from the pure elements'": {"V-rich": {"V": 0.0, "N": -3.29}, "N-rich": {"V": -1.64, "N": 0.0}}}, "values": {"migration barrier, eV": {"r²SCAN": 3.15, "PBEsol": 3.25, "RPBE": 3.05, "optB86b-vdW": 3.14}, "vacancy's formation energy, eV": {"against pure V": {"r²SCAN": 2.77, "PBEsol": 3.0, "RPBE": 2.48, "optB86b-vdW": 2.88}, "V-rich": {"r²SCAN": 2.77, "PBEsol": 3.0, "RPBE": 2.48, "optB86b-vdW": 2.88}, "N-rich": {"r²SCAN": 1.13, "PBEsol": 1.31, "RPBE": 1.21, "optB86b-vdW": 1.23}}, "activation energy with equilibrium vacancies, eV": {"V-rich": {"r²SCAN": 3.15, "PBEsol": 3.25, "RPBE": 3.05, "optB86b-vdW": 3.14}, "N-rich": {"r²SCAN": 3.15, "PBEsol": 3.25, "RPBE": 3.05, "optB86b-vdW": 3.14}}, "binding energy of the lowest pair, eV": {"r²SCAN": 3.11, "PBEsol": 3.1, "RPBE": 2.81, "optB86b-vdW": 3.08}, "activation energy at a fixed concentration of vacancies, eV": {"r²SCAN": 0.04, "PBEsol": 0.14, "RPBE": 0.24, "optB86b-vdW": 0.07}, "the path's highest hop that moves the guest": {"in which": "an atom of N moves 2.11 Å and the guest moves 1.21 Å", "its top over the lowest pair, eV": {"r²SCAN": 3.1, "PBEsol": 3.14, "RPBE": 2.81, "optB86b-vdW": 3.02}}, "directions": "That barrier is for travel within the (0 0 1) plane or any equivalent. A vacancy that goes further than 5.0 Å from the guest wasn't tried, and might open more directions at that barrier.", "migration barrier in all three dimensions (an upper bound), eV": {"r²SCAN": 3.76, "PBEsol": 3.79, "RPBE": 3.37, "optB86b-vdW": 3.65}, "agreement": "r²SCAN, PBEsol, RPBE and optB86b-vdW put the migration barrier from 3.05 to 3.25 eV, a spread of 6% of r²SCAN's value."}, "rates": {"about": "Each is log₁₀ of a rate in s⁻¹, as ν exp(−E/kT) with that functional's energy. ν is 5.8 THz, the frequency in a sine-shaped well of the limiting hop's r²SCAN height, length and mass. That leaves out the entropy and the number of equivalent hops, which can add two or more decades, and an error of 0.1 eV is 0.75 decades at 400 °C.", "one pair's passages over the highest saddle": {"100 °C": {"r²SCAN": -29.8, "PBEsol": -31.1, "RPBE": -28.4, "optB86b-vdW": -29.7}, "400 °C": {"r²SCAN": -10.9, "PBEsol": -11.5, "RPBE": -10.1, "optB86b-vdW": -10.8}, "800 °C": {"r²SCAN": -2.1, "PBEsol": -2.5, "RPBE": -1.6, "optB86b-vdW": -2.0}}}, "the lowest form, in r²SCAN": {"form": "The guest lies off the sites, 1.26 Å from the nearest. Empty or shared sites: N (1.3 Å from the guest), V (1.4 Å from the guest), V (1.4 Å from the guest). An atom of N (3.3 Å from the guest) lies off the sites, 1.94 Å from an atom of V.", "guest's nearest atoms' distances, Å": {"V": [2.5, 2.62, 2.63, 2.76, 2.94, 2.95, 2.96, 2.99], "N": [2.76, 2.79, 3.11, 3.12]}, "guest's Bader charge, e": -0.42, "guest's Bader volume, Å³": 23.5, "guest's moment, μB": 0.0, "relaxation volume, Å³": 7.5, "atoms around the guest (x y z from it, Å)": "V -2.50 -0.03 -0.04; V 1.20 -0.09 2.33; V 1.21 0.07 -2.33; V 2.76 0.04 0.00; N 2.05 -1.44 1.17; N 2.06 1.45 -1.20; V -1.36 -1.40 -2.19; V -1.32 1.43 2.21; V -1.36 -1.39 2.24; V -1.36 1.42 -2.25; N -0.53 -2.84 -1.16; N -0.53 2.86 1.12; N -0.51 0.00 -3.27; N -0.51 0.01 3.36"}, "the highest saddle, in r²SCAN": {"on a hop in which": "an atom of V moves 2.72 Å", "guest's nearest atoms' distances, Å": {"N": [2.49], "V": [2.67, 2.71, 2.72, 2.77, 2.77, 2.79, 2.81, 2.88, 2.99, 3.0, 3.02, 3.13]}, "guest's Bader charge, e": -0.78, "guest's Bader volume, Å³": 23.0, "guest's moment, μB": 0.01, "relaxation volume, Å³": 10.1, "atoms around the guest (x y z from it, Å)": "N -1.16 1.71 1.39; V -0.91 -2.37 -0.81; V 2.31 -1.41 0.16; V 0.73 -1.38 -2.22; V 2.27 1.58 0.10; V 0.59 -1.36 2.34; V 0.62 1.62 -2.19; V -1.84 0.03 -2.12; V 0.56 1.55 2.36; V -0.23 2.98 0.18; V -2.74 -1.19 0.26; V -1.86 0.15 2.37; V -2.71 1.57 0.18; N 1.45 -2.73 1.29; N 1.39 2.96 -1.00; N 1.44 0.14 -3.16"}, "path": {"about": "Energies here are r²SCAN's with the quicker settings, over form A, which is the lowest with the final ones. These hops can be repeated without end, and each round advances the guest by 2.44 Å along [1 1 0] on average.", "forms": {"A": {"energy, eV": 0.0, "form": "The guest lies off the sites, 1.26 Å from the nearest. Empty or shared sites: N (1.3 Å from the guest), V (1.4 Å from the guest), V (1.4 Å from the guest). An atom of N (3.3 Å from the guest) lies off the sites, 1.94 Å from an atom of V."}, "B": {"energy, eV": 0.48, "form": "The guest is on a site of V, 0.52 Å from its centre. Empty or shared sites: N (1.6 Å from the guest), N (1.9 Å from the guest), V (2.3 Å from the guest). An atom of N (3.4 Å from the guest) lies off the sites, 1.94 Å from an atom of V. An atom of N (3.6 Å from the guest) lies off the sites, 1.9 Å from an atom of V."}, "C": {"energy, eV": 1.07, "form": "The guest is on a site of V, 0.26 Å from its centre. Empty or shared sites: N (1.8 Å from the guest), N (1.8 Å from the guest), V (4.6 Å from the guest). An atom of N (3.5 Å from the guest) lies off the sites, 1.94 Å from an atom of V. An atom of N (3.5 Å from the guest) lies off the sites, 1.94 Å from an atom of V."}, "D": {"energy, eV": 1.15, "form": "The guest is on a site of V, 0.27 Å from its centre. Empty or shared sites: N (1.8 Å from the guest), N (1.8 Å from the guest), V (3.8 Å from the guest). An atom of N (3.5 Å from the guest) lies off the sites, 1.94 Å from an atom of V. An atom of N (3.5 Å from the guest) lies off the sites, 1.9 Å from an atom of V."}, "E": {"energy, eV": 0.81, "form": "The guest is on a site of V, 0.31 Å from its centre. Empty or shared sites: N (1.7 Å from the guest), N (2.0 Å from the guest), V (2.6 Å from the guest). An atom of N (3.5 Å from the guest) lies off the sites, 1.93 Å from an atom of V. An atom of N (3.6 Å from the guest) lies off the sites, 1.94 Å from an atom of V."}}, "hops": [{"from": "A", "to": "B", "in which": "an atom of N moves 2.09 Å", "top, eV": 2.45}, {"from": "B", "to": "C", "in which": "an atom of V moves 2.69 Å", "top, eV": 3.1}, {"from": "C", "to": "B", "in which": "an atom of V moves 2.69 Å", "top, eV": 3.1}, {"from": "B", "to": "D", "in which": "an atom of V moves 2.72 Å", "top, eV": 3.13}, {"from": "D", "to": "E", "in which": "an atom of V moves 3.11 Å", "top, eV": 3.13}, {"from": "E", "to": "A", "in which": "an atom of N moves 2.11 Å and the guest moves 1.21 Å", "top, eV": 3.08}]}, "notes_on_the_results": {"doubts": ["The host's atoms are arranged otherwise in the lowest pair than round the lone vacancy. The other methods take r²SCAN's choice for each, which may itself make their binding energies differ."]}, "run_times": ["r²SCAN relaxation of the perfect supercell, in our DFT code (108 atoms): 55 s on 16 vCPUs (AMD EPYC).", "r²SCAN single points at the full cutoff, on the fine mesh with a search for lower electronic states, and on the coarse mesh, in our DFT code, 2 runs (107 to 108 atoms): 657 to 684 s each on 16 vCPUs (AMD EPYC).", "single points in PBEsol, RPBE, optB86b-vdW, in our DFT code, 2 runs (107 to 108 atoms): 103 to 105 s each on 8 vCPUs (AMD EPYC).", "relaxations of a reference crystal or molecule in each functional, in our DFT code, 8 runs (1 to 9 atoms): 8 to 62 s each on 8 vCPUs (AMD EPYC).", "a search for forms and paths with the learned potential PET-MAD-S 1.6, which only proposes structures (107 atoms): 2,007 s on 8 vCPUs (Intel Xeon).", "a stretch of the search for the lowest path, which is many r²SCAN relaxations and elastic bands, in our DFT code, 2 runs (107 atoms): 481 to 1,014 s each on one H100.", "a search for forms and paths with the learned potential PET-OMat-S 1.0, which only proposes structures (107 atoms): 2,662 s on 8 vCPUs (AMD EPYC).", "r²SCAN single points at the full cutoff, on the fine mesh with a search for lower electronic states, and on the coarse mesh, in our DFT code, 10 runs (107 to 108 atoms): 37 to 62 s each on one H100.", "single points in PBEsol, RPBE, optB86b-vdW, in our DFT code, 2 runs (107 to 108 atoms): 14 to 93 s each on one H100.", "a search for single sites' forms with the learned potential PET-MAD-S 1.6, which only proposes structures, 2 runs (107 to 108 atoms): 86 to 533 s each on 4 vCPUs (AMD EPYC).", "r²SCAN relaxations of one site, in our DFT code, 2 runs (107 to 108 atoms): 92 to 436 s each on 8 vCPUs (AMD EPYC, AMD EPYC 9755)."]}